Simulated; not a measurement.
{"formula": "CaFeCoB2", "space_group": "I-4m2", "property": "plasma frequency and Fermi velocity", "method": {"name": "r²SCAN", "program": "The DFT code and BoltzTraP2 26.3.1", "known_error": "In our tests on 28 metals, its plasma frequencies missed the measured ones by 13% in the median and were mostly too high, most of all in the magnets Fe and FeSn, at 1.7 and 2.6 times the measured."}, "notes": ["BoltzTraP2 interpolated the bands from 689 irreducible k-points. The sums over the Fermi surface are at 300 K, without spin–orbit coupling, averaged over magnetic domains. The plasma frequency is Drude's, unscreened. All electrons are taken to have one mean free path λ, which isn't calculated. Correlations that make electrons heavier are left out.", "These are the figures of the magnetic order that is given, and can change much with that order.", "The remaining notes are on the crystal's structure and ground state.", "r²SCAN puts the magnetic metals Cr, Fe and Co too low in energy beside many of their compounds, so one that has been made can seem unstable, most of all where that element is among its competing phases.", "r²SCAN can give a metal moments that are too large, or that the real one lacks, and can choose the wrong order."], "caution": "The crystal's structure or ground state is in some doubt; see the notes after the results.", "values": {"plasma_frequency_eV": 1.56, "rms_fermi_velocity_1e5_m_per_s": 1.63, "resistivity_times_mean_free_path_1e-16_ohm_m2": 35.6, "lowest_plasma_frequency_eV": 0.87, "highest_plasma_frequency_eV": 1.8, "resistivity_times_mean_free_path_along_best_axis_1e-16_ohm_m2": 26.7, "resistivity_times_mean_free_path_along_worst_axis_1e-16_ohm_m2": 108}, "structure": {"cell": {"a": 3.603, "c": 9.804}, "sites": [["Ca", "2a", 0, 0, 0], ["Fe", "2c", 0, 0.5, 0.25], ["Co", "2d", 0, 0.5, 0.75], ["B", "4e", 0, 0, 0.3268]], "relaxed_in": "r²SCAN", "starting_structure": "a calculated one from the Alexandria database"}, "ground_state": {"method": "r²SCAN", "program": "dft", "energy_above_hull_meV_per_atom": 94, "magnetic_order": "antiferromagnetic"}, "notes_on_the_results": {"notes": ["The plasma frequency is 1.80 eV in the ab plane and 0.87 along c, with a root mean square of 1.56. On their own k-mesh, these sums have 0.45 states per eV and atom at the Fermi level.", "The resistivity times λ is 26.7 × 10⁻¹⁶ Ω m² in the ab plane and 108 along c, with a harmonic mean of 35.6.", "The remaining notes are on the crystal's structure and ground state.", "In its magnetic order, a distortion shifts atoms by up to 0.04 Å, which is averaged out in the structure that is given."]}, "run_times": {"this_property": ["r²SCAN single point with band energies, 6 runs (20 atoms, 576 k-points, spin-polarised): from 2.1 min (bands at 111 k-points) to 3.6 min (bands at 320 k-points) on 16 vCPUs (AMD EPYC), summing to 17 min.", "BoltzTraP2, band interpolation and Boltzmann transport, 3 runs (20 atoms, 16 bands): from 3 s (111 irreducible k-points) to 5 s (689 irreducible k-points) on 4 vCPUs (Intel Xeon), summing to 12 s.", "Together these used 4.5 vCPU-hours."]}}